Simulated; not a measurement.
{"formula": "CsRbNa2S2", "space_group": "P4mm", "property": "relaxed structure and formation energy", "method": {"name": "r²SCAN+rVV10", "program": "dft"}, "notes": ["A learned potential took the relaxation's first steps, and DFT finished it. No distortion of lower symmetry was looked for, except any that an order of spins or orbitals brings, so the crystal may be unstable against one.", "The hull is built from a list of measured and predicted phases of these elements, in the same method. Most of those were relaxed by a learned potential and then loosely by DFT, which in a few left the potential's cell as it was.", "A label such as S1 counts that element's sites, in the structure's order.", "The formation energy is relative to bcc Cs, bcc Rb, bcc Na and orthorhombic S₈.", "Our list of phases has no other structure of this formula, so none was compared.", "The gap in r²SCAN+rVV10 is typically 20 to 30% too narrow, by our tests."], "values": {"formation_energy_eV_per_atom": -1.304, "energy_above_hull_meV_per_atom": 6, "cohesive_energy_eV_per_atom": 2.98, "band_gap_eV": 2.97, "gap_is_direct": false, "least_direct_gap_eV": 3.08, "density_g_per_cm3": 3.19, "volume_Å3_per_atom": 28.46, "magnetic_order": "none", "dimensions_of_bonding": 3, "is_polar": true, "nearest_neighbours_Å": {"Na–S": 2.8, "Cs–S": 3.43, "Rb–S": 3.49}, "neighbours": {"Cs": "5 S (1 at 3.43 and 4 at 3.55 Å) [CsS₅ square pyramid; 1 more S at 4.25 Å]", "Rb": "5 S (1 at 3.49 and 4 at 3.52 Å) [RbS₅ square pyramid; 1 more S at 4.19 Å]", "Na": "4 S (2 at 2.80 and 2 at 2.81 Å) [NaS₄ tetrahedron, angles 107 to 114°]", "S1": "4 Na at 2.81 Å, 1 Cs at 3.43 Å and 4 Rb at 3.52 Å", "S2": "4 Na at 2.80 Å, 1 Rb at 3.49 Å and 4 Cs at 3.55 Å"}, "shortest_distances_of_other_pairs_Å": {"Na–Na": 3.33, "Rb–Na": 3.56, "Cs–Na": 3.61}, "lowest_mixture_of_other_formulas": [{"formula": "CsNaS", "space_group": "P4/nmm", "share_of_atoms": 0.5, "formation_energy_eV_per_atom": -1.323, "structure_is_from": "the Materials Project"}, {"formula": "RbNaS", "space_group": "P4/nmm", "share_of_atoms": 0.5, "formation_energy_eV_per_atom": -1.297, "structure_is_from": "the Materials Project"}], "energy_above_that_mixture_meV_per_atom": 6}, "structure": {"cell": {"a": 4.714, "c": 7.684}, "sites": [["Cs", "1a", 0, 0, 0], ["Rb", "1b", 0.5, 0.5, 0.2974], ["Na", "2c", 0.5, 0, 0.6449], ["S", "1a", 0, 0, 0.4463], ["S", "1b", 0.5, 0.5, 0.8426]], "relaxed_in": "r²SCAN+rVV10", "before_relaxation": {"source": "a calculated one from the Open Quantum Materials Database", "space_group": "P4mm", "cell": {"a": 4.741, "c": 7.807}, "sites": [["Cs", "1a", 0, 0, 0], ["Rb", "1b", 0.5, 0.5, 0.2939], ["Na", "2c", 0.5, 0, 0.6442], ["S", "1a", 0, 0, 0.4432], ["S", "1b", 0.5, 0.5, 0.8471]]}}, "notes_on_the_results": {"notes": ["Through its 4 S, Na shares edges with 4 Na, and corners with 4 Na (Na–S–Na 114°). That count leaves out Cs and Rb.", "No moments survive from a start with parallel spins.", "The band gap is indirect, from Z to Γ. The least direct gap lies at Γ."], "on_the_method": {"known_error": "On compounds with a large volume per atom in our tests, it missed measured formation enthalpies by 0.06 eV per atom and volumes by 1.7% on average. Its competing phases and elements may have used any of our builds. Put on one zero, their energies agreed within 0.13 meV per atom in nine of ten, but about one magnetic run in fifty ended in another state."}}, "run_times": {"relaxation_and_ground_state": ["The learned potential PET-MAD, first guess at the structure, which DFT may not use (6 atoms): 14 s on 4 vCPUs (AMD EPYC).", "r²SCAN+rVV10 single point, 2 runs (6 atoms): 12 s (75 k-points, spin-polarised) and 16 s (216 k-points) on 4 vCPUs (Intel Xeon).", "r²SCAN+rVV10 relaxation (6 atoms, 75 k-points, 5 steps): 15 s on 4 vCPUs (Intel Xeon).", "r²SCAN+rVV10 single point with band energies, 3 runs (6 atoms, 75 k-points): from 6 s (bands at 5 k-points) to 14 s (bands at 59 k-points) on 4 vCPUs (Intel Xeon), summing to 28 s.", "Together these used 5.7 vCPU-minutes."]}}